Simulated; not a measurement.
{"formula": "BaFeO3", "space_group": "P6_3/mmc", "property": "orbital make-up of the electronic states", "method": {"name": "r²SCAN+U (U = 2.5 eV on Fe), with Löwdin's projections of the states", "program": "our DFT code", "known_error": "In our tests on eleven compounds of Cr to Ni, VASP's U, which acts on other orbitals than our DFT code's, gave the d states 1 to 9 points more of the valence edge, in one made the lowest empty state another band's, and moved the d states' centre up by up to 0.4 eV and the anion's p down by up to 0.6 in the five where those were compared, while another choice of orbitals often changes a share by 10 to 60% of itself."}, "notes": ["Our DFT code projects the states on free atoms' orbitals, made orthogonal by Löwdin's method, and our own script averages over energy, so counts and shares are approximate.", "A shell's centre is the mean energy of the middle 80% of its filled states, over all its element's atoms, and its marks are the means around their 10% and 90% points. Its count includes its share of the bonds, so a formally empty shell has one too.", "What a shell has below the lowest energy that is counted, as in the 2s bands of N, O and F, is left out, so its count can be short.", "Energies are from the Fermi level, and states are counted down to −12 eV, or −17 for Ba 5p. A shell may have gaps between its marks, so its centre is a mean and needn't be a level. Weight in a distant band can pull a mark far out, and the centre too.", "The U lowers the filled states of the shell that it acts on and raises the empty ones, so these figures depend on its size.", "Densities of states are of both spins, and are converged to about 5%, except beside narrow peaks and in dips. Those at the Fermi level are averaged over about 0.1 eV, so beside a steep edge they take in its tail.", "The rest of the states lies in shells that aren't named, such as most elements' outer s, or in no orbital, as between the atoms. Most metals' empty p shells aren't projected on, so their neighbours' counts and shares take in part of that weight.", "The empty d shell of Ba is projected on for the shares, and not for the counts.", "The d shell of Ba is wide enough to take in part of the neighbours' states, so its weight at the Fermi level can be too high.", "These states are calculated without spin–orbit coupling, which would split Ba 5p.", "The remaining notes are on the crystal's structure and ground state.", "A crystal with this formula and space group has been made, but this one began from another, predicted structure, and needn't have the same arrangement of atoms.", "r²SCAN+U can choose the wrong magnetic order, or give one to a crystal that really has none."], "caution": "The crystal's structure or ground state is in some doubt; see the notes after the results.", "structure": {"cell": {"a": 5.684, "c": 9.342}, "sites": [["Ba", "2a", 0, 0, 0], ["Ba", "2c", "1/3", "2/3", 0.25], ["Fe", "4f", "1/3", "2/3", 0.6122], ["O", "6g", 0.5, 0, 0], ["O", "6h", 0.816, 0.632, 0.25]], "relaxed_in": "r²SCAN+U (U = 2.5 eV on Fe)", "starting_structure": "a calculated one from the Alexandria database"}, "values": {"filled_shells": {"Ba 5p": {"electrons_per_atom": 5.9, "centre_eV": -10.81, "lower_mark_eV": -11.2, "upper_mark_eV": -9.3}, "Fe 3d": {"electrons_per_atom": 5.7, "centre_eV": -5.95, "lower_mark_eV": -7.1, "upper_mark_eV": -2.4}, "O 2p": {"electrons_per_atom": 5.1, "centre_eV": -2.61, "lower_mark_eV": -5.6, "upper_mark_eV": -0.9}}, "states_at_the_fermi_level_per_eV_per_atom": 0.078, "mean_states_per_eV_per_atom_in_ranges_from_the_fermi_level": {"−1.5 to 0 eV": 0.6, "−0.3 to 0 eV": 0.24, "0 to 0.3 eV": 0.17, "0 to 1.5 eV": 0.13}, "shares_at_the_fermi_level_percent": {"O 2p": 70, "Fe 3d": 23, "Ba 5d": 2, "the rest": 5}, "states_at_the_fermi_level_per_eV_per_atom_of_its_element": {"Ba 5d": 0.008, "Fe 3d": 0.091, "O 2p": 0.091}}, "ground_state": {"method": "r²SCAN+U", "program": "our DFT code", "energy_above_hull_meV_per_atom": 28, "magnetic_order": "antiferromagnetic"}, "notes_on_the_results": {"notes": ["Within 1.5 eV of the Fermi level the density of states, per eV and atom and averaged over about 0.1 eV, is highest (1.22) at −1.45 eV. It stays above half of that from −2.23 to −0.88 eV, which reaches beyond those 1.5 eV. Unaveraged, it is under 0.002, as in a gap or a very light band, from about +1.08 to +1.48 eV.", "The remaining notes are on the crystal's structure and ground state.", "The crystal lies 28 meV per atom above another structure of this formula, in space group R3m.", "The electrons with a U may settle in several states, and this is the lowest that a search found in this cell.", "The crystal comes out as a metal with its U, which suits insulators: a U favours moments, and an order of charges or orbitals that would open a gap can be missed."]}, "run_times": {"this_property": ["Our DFT code, r²SCAN+U single point with density of states, 2 runs (20 atoms, 108 k-points, 1,372-point k-mesh for the density of states, spin-polarised): 1.7 to 2.0 min each on 16 vCPUs (Intel Xeon).", "Of these, the runs added for the analysis of the shells (methods run: r²SCAN+U) used 28 vCPU-minutes.", "Of these, the runs added for the analysis of the Fermi level (methods run: r²SCAN+U) used 33 vCPU-minutes.", "A calculation may also rest on runs that weren't added for it."]}}